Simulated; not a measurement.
{"formula": "Dy3WO6(BO3)", "space_group": "P6_3", "property": "refractive index and optical absorption", "method": {"name": "r²SCAN by independent particles, moved to HSE06's gap, without excitons, local fields, phonons or spin–orbit coupling", "program": "our DFT code"}, "notes": ["If p, d or f levels of W form a band edge, spin–orbit coupling mixes them, which can brighten a weak or forbidden transition, though not one that parity forbids. The 4f electrons of Dy are held in the core, so every transition from or to them is missing, and the real crystal can absorb light below these onsets.", "The onsets share the error of HSE06's gap. In our tests on 35 oxides of early transition metals to which it gave over 4 eV, HSE06's gap was always wider than the measured one, mostly an edge of absorption, by 1.0 eV on average.", "Coordinates of k are in the reciprocal axes of the conventional cell.", "The remaining notes are on the crystal's structure and ground state.", "Dy is calculated as trivalent, with its 4f electrons held in the core, so their moment and levels are left out. Its PAW file is pslibrary's, regenerated with an added f projector that was set by agreement with VASP.", "The gap in r²SCAN is usually too narrow, but the 4f levels that are left out, above all Pr's and Tb's, can really lie inside a wide gap, and make the real one narrower still.", "The ground state's values with spin–orbit coupling are our DFT code's without it, plus the changes that VASP finds in r²SCAN, since our DFT code can't add it with our PAW files that hold 4f electrons in the core."], "caution": "Some of these results are doubtful; see the notes after them.", "values": {"refractive_index_at_long_wavelengths": 2.01, "electronic_permittivity": 4.05, "refractive_index_at_589_nm": 2.05, "refractive_index_at_589_nm_by_polarisation": {"across c": 2.04, "along c": 2.08}, "birefringence_at_long_wavelengths": 0.039, "birefringence_at_589_nm": 0.045, "abbe_number": 37, "onset_of_direct_absorption_at_1_per_μm_eV": 5.11, "onset_above_band_gap_eV": 0.23, "onset_of_direct_absorption_at_10_per_μm_eV": 5.43, "direct_absorption_at_589_nm_per_μm": 0, "efficiency_of_an_ideal_solar_cell_0.5_μm_thick_by_direct_absorption_percent": 0.0}, "structure": {"cell": {"a": 8.443, "c": 5.335}, "sites": [["Dy", "6c", 0.083, 0.358, 0], ["W", "2b", "1/3", "2/3", 0.458], ["B", "2a", 0, 0, 0.3348], ["O", "6c", 0.0543, 0.182, 0.3444], ["O", "6c", 0.1328, 0.6183, 0.2234], ["O", "6c", 0.1974, 0.7321, 0.6661]], "relaxed_in": "r²SCAN", "starting_structure": "a calculated one from the Materials Project"}, "ground_state": {"method": "r²SCAN", "program": "our DFT code", "energy_above_hull_meV_per_atom": 9, "magnetic_order_without_4f_moments": "none"}, "notes_on_the_results": {"notes": ["Every transition is moved up by 1.09 eV, which makes the least direct gap 4.95 eV, as in HSE06. The band gap in HSE06 is 4.88 eV, and without phonons nothing is absorbed between the two.", "The transition across r²SCAN's least direct gap, at a point near k = (0, 0, 0.04), is forbidden or nearly so: its Kane energy 2|p|²/m is under 0.01 eV. The first transition at that point whose mean Kane energy is 1 eV or more lies 0.50 eV higher.", "The polarisations' onsets lie close together: their spread, from where one reaches 1 per μm to where all do, is 0.01 eV.", "Up to 12 eV, the mean ε₂, smoothed, has peaks of 4.7 at 6.1 eV and 6.3 at 9.7 eV.", "Spin–orbit coupling, which is left out, narrows the least direct gap by an estimated 0.08 eV, and may move the onsets by as much."], "on_the_method": {"known_error": "We have no test with 4f electrons held in the core, and in our tests on 54 other crystals with direct gaps over 1.2 eV, it missed the refractive index measured below the gap by 3% on average."}}, "run_times": {"this_property": ["Our DFT code, HSE06 single point with band energies (28 atoms, 36 k-points, bands at 3 k-points): 2.5 min on 16 vCPUs (AMD EPYC).", "Our DFT code, r²SCAN single point with independent-particle optics, 2 runs (28 atoms, 96 k-points): 58 s (1 k-point for the optics, 86 empty bands) and 18 min (115 empty bands) on 4 vCPUs (AMD EPYC).", "Together these used 1.9 vCPU-hours."]}}